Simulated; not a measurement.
{"formula": "C13H15N3O2", "space_group": "P-1", "property": "relaxed structure and formation energy", "method": {"name": "r²SCAN+rVV10", "program": "dft", "known_error": "On molecular and organic crystals with hydrogen in our tests, none with a Hubbard U, it put 14 formation energies 0.1 eV per atom below their measured enthalpies, and made volumes 5% too small, on average. Its competing phases and elements may have used any of our builds. Put on one zero, their energies agreed within 0.13 meV per atom in nine of ten, but about one magnetic run in fifty ended in another state."}, "notes": ["The hull is built from a list of measured and predicted phases of these elements, in the same method. Most of those were relaxed by a learned potential and then loosely by DFT, which in a few left the potential's cell as it was.", "The formation energy leaves out zero-point energy, which matters with so much hydrogen, and in our tests those of compounds rich in N–H bonds lay 0.06 to 0.19 eV per atom below their measured enthalpies.", "The cohesive energy is relative to free atoms, and not to free molecules.", "An organic compound can lie far above the hull and still keep, since its bonds change only over high barriers.", "The groups are judged by their atoms' distances, and leave out bonds to metals.", "A label such as C1 counts that element's sites, in the structure's order.", "The formation energy is relative to graphite, H₂ molecules, O₂ molecules and N₂ molecules.", "Our list of phases has no other structure of this formula, so none was compared.", "In a crystal of molecules, the gap in r²SCAN+rVV10 was typically 35 to 45% narrower than by G₀W₀ in our tests."], "values": {"formation_energy_eV_per_atom": -0.166, "energy_above_hull_meV_per_atom": 184, "cohesive_energy_eV_per_atom": 4.87, "band_gap_eV": 2.52, "gap_is_direct": false, "least_direct_gap_eV": 2.56, "density_g_per_cm3": 1.44, "volume_Å3_per_atom": 8.59, "magnetic_order": "none", "covalent_groups_of_non_metals_per_formula_unit": {"C13H15N3O2": 1}, "dimensions_of_bonding": 0, "is_polar": false, "nearest_neighbours_Å": {"H–N": 1.01, "C–H": 1.08, "C–O": 1.23, "C–N": 1.33, "C–C": 1.38}, "neighbours": {"C1 and C8": "3 H at 1.09 Å and 1 C at 1.49 to 1.50 Å", "C2, C3, C5, C12 and C13": "1 H at 1.08 Å and 2 C at 1.38 to 1.41 Å (C–C–C 105 to 121°)", "C4": "2 H at 1.09 Å (109° apart), 1 O at 1.45 Å and 1 C at 1.50 Å (O–C–C 108°)", "C6": "2 N at 1.37 and 1.38 Å and 1 C at 1.38 Å", "C7": "3 C (2 at 1.40 and 1 at 1.47 Å)", "C9 and C10": "2 C at 1.40 to 1.49 Å and 1 N at 1.33 to 1.40 Å", "C11": "2 O at 1.23 and 1.33 Å (123° apart) and 1 C at 1.47 Å", "H1, H2, H3, H4, H5, H6, H7, H8, H9, H11, H13, H14 and H15": "1 C at 1.08 to 1.09 Å", "H10": "1 N at 1.02 Å, facing 1 O at 1.95 Å (N–H···O 164°)", "H12": "1 N at 1.01 Å, facing 1 O at 2.16 Å (N–H···O 142°)", "O1": "2 C at 1.33 and 1.45 Å (116° apart)", "O2": "1 C at 1.23 Å", "N1": "2 H at 1.01 and 1.02 Å (112° apart) and 1 C at 1.37 Å", "N2": "2 C at 1.38 and 1.40 Å and 1 N at 1.38 Å", "N3": "1 C at 1.33 Å and 1 N at 1.38 Å (C–N–N 105°)"}, "lowest_mixture_of_other_formulas": [{"formula": "NH3·H2O", "space_group": "Pbca", "share_of_atoms": 0.424, "formation_energy_eV_per_atom": -0.675}, {"formula": "C", "share_of_atoms": 0.379}, {"formula": "NH3", "space_group": "P2_13", "share_of_atoms": 0.121, "formation_energy_eV_per_atom": -0.365, "structure_is_from": "the Materials Project"}, {"formula": "CH4", "space_group": "I-43m", "share_of_atoms": 0.076, "formation_energy_eV_per_atom": -0.258, "structure_is_from": "the Materials Project"}], "energy_above_that_mixture_meV_per_atom": 184}, "structure": {"cell": {"a": 7.051, "b": 8.324, "c": 10.501, "alpha": 98.31, "beta": 108.84, "gamma": 97.32}, "sites": [["C", "2i", 0.104, 0.0207, 0.1792], ["C", "2i", 0.1736, 0.492, 0.7818], ["C", "2i", 0.1718, 0.4204, 0.8926], ["C", "2i", 0.189, 0.2019, 0.233], ["C", "2i", 0.2589, 0.7964, 0.4955], ["C", "2i", 0.2631, 0.667, 0.5649], ["C", "2i", 0.2637, 0.5111, 0.0267], ["C", "2i", 0.267, 0.1106, 0.5708], ["C", "2i", 0.2715, 0.6562, 0.8047], ["C", "2i", 0.271, 0.938, 0.5918], ["C", "2i", 0.2679, 0.4394, 0.1475], ["C", "2i", 0.3568, 0.676, 0.0481], ["C", "2i", 0.3619, 0.7482, 0.9386], ["H", "2i", 0.0534, 0.9997, 0.8903], ["H", "2i", 0.0957, 0.4227, 0.6781], ["H", "2i", 0.0964, 0.2934, 0.8752], ["H", "2i", 0.098, 0.2605, 0.286], ["H", "2i", 0.1046, 0.9625, 0.266], ["H", "2i", 0.1246, 0.1188, 0.492], ["H", "2i", 0.1956, 0.9621, 0.1268], ["H", "2i", 0.2544, 0.7868, 0.3911], ["H", "2i", 0.2793, 0.1906, 0.6661], ["H", "2i", 0.2891, 0.4854, 0.4315], ["H", "2i", 0.3468, 0.224, 0.303], ["H", "2i", 0.3482, 0.4494, 0.5919], ["H", "2i", 0.3924, 0.157, 0.5382], ["H", "2i", 0.428, 0.7466, 0.1519], ["H", "2i", 0.4358, 0.875, 0.9543], ["O", "2i", 0.1838, 0.2797, 0.1169], ["O", "2i", 0.3436, 0.5183, 0.2657], ["N", "2i", 0.2583, 0.5031, 0.5202], ["N", "2i", 0.2741, 0.7336, 0.6953], ["N", "2i", 0.2827, 0.9025, 0.7129]], "relaxed_in": "r²SCAN+rVV10", "before_relaxation": {"source": "a measured one from the Crystallography Open Database", "space_group": "P-1", "cell": {"a": 7.223, "b": 8.443, "c": 10.594, "alpha": 98.23, "beta": 107.61, "gamma": 97.91}, "sites": [["C", "2i", 0.1219, 0.0228, 0.1799], ["C", "2i", 0.1696, 0.4942, 0.7853], ["C", "2i", 0.1709, 0.4224, 0.8952], ["C", "2i", 0.1985, 0.2019, 0.2331], ["C", "2i", 0.2615, 0.7977, 0.5021], ["C", "2i", 0.263, 0.6706, 0.5689], ["C", "2i", 0.2642, 0.5105, 0.0267], ["C", "2i", 0.2655, 0.1079, 0.5761], ["C", "2i", 0.2663, 0.6554, 0.8068], ["C", "2i", 0.2676, 0.9365, 0.5964], ["C", "2i", 0.2701, 0.4392, 0.1473], ["C", "2i", 0.3566, 0.6726, 0.0468], ["C", "2i", 0.3592, 0.7445, 0.9378], ["H", "2i", 0.0143, 0.9947, 0.8818], ["H", "2i", 0.1034, 0.4341, 0.696], ["H", "2i", 0.1074, 0.312, 0.8808], ["H", "2i", 0.1161, 0.2474, 0.2833], ["H", "2i", 0.1244, 0.9672, 0.2553], ["H", "2i", 0.1414, 0.1118, 0.5067], ["H", "2i", 0.2055, 0.9789, 0.1314], ["H", "2i", 0.2572, 0.7935, 0.4111], ["H", "2i", 0.2763, 0.178, 0.6611], ["H", "2i", 0.2941, 0.4931, 0.4462], ["H", "2i", 0.3364, 0.2211, 0.2952], ["H", "2i", 0.3428, 0.4612, 0.5906], ["H", "2i", 0.3775, 0.1464, 0.5471], ["H", "2i", 0.4181, 0.7342, 0.136], ["H", "2i", 0.4244, 0.8544, 0.9522], ["O", "2i", 0.1904, 0.2803, 0.1173], ["O", "2i", 0.3427, 0.5163, 0.2629], ["N", "2i", 0.2591, 0.507, 0.5251], ["N", "2i", 0.2674, 0.7332, 0.697], ["N", "2i", 0.2737, 0.9002, 0.7152]]}}, "measured": ["Measured at 120 K: a = 7.223 Å, b = 8.443 Å, c = 10.594 Å, α = 98.23°, β = 107.61° and γ = 97.91° (Portilla et al., Acta Crystallographica C, 2007; COD 2015741). The relaxed volume is 5.2% smaller. In the measured cell, the relaxed fractional coordinates put every atom but H within 0.13 Å of its measured place, and every H within 0.27 Å. A measured place of H is often rough, above all where it was found with X-rays, which hardly see H and put it too near the atom that it is bonded to."], "notes_on_the_results": {"notes": ["DFT reaches this structure both by itself and after a learned potential has taken the relaxation's first steps. No distortion of lower symmetry was looked for, except any that an order of spins or orbitals brings, so the crystal may be unstable against one.", "Its volume ends 5% smaller than in the measured structure from which it began. The calculation leaves out thermal and zero-point expansion.", "The strongest bonds, judged by their lengths, form separate C₁₃H₁₅O₂N₃ groups, and the shortest contact between those is H–O at 1.95 Å. Between atoms other than H it is O–N at 2.94 Å.", "No moments survive from a start with parallel spins.", "The band gap is indirect, from the zone-boundary point k = (0.5, 0, 0) to the zone-boundary point k = (0.5, −0.5, 0). The least direct gap lies at the zone-boundary point k = (0.5, 0, 0). Here k is in the reciprocal axes of the conventional cell."]}, "run_times": {"relaxation_and_ground_state": ["The learned potential PET-MAD, first guess at the structure, which DFT may not use (66 atoms): 38 s on 4 vCPUs (Intel Xeon).", "r²SCAN+rVV10 single point, 2 runs (66 atoms, 18 k-points, spin-polarised): 19 to 27 s each on 16 vCPUs (Intel Xeon).", "r²SCAN+rVV10 relaxation, 4 runs (66 atoms): from 17 s (24 k-points, 2 steps) to 39 s (18 k-points, 15 steps) on 16 vCPUs (Intel Xeon), summing to 2.0 min.", "r²SCAN+rVV10 single point with band energies, 2 runs (66 atoms, 24 k-points): 16 s (bands at 29 k-points) and 24 s (bands at 54 k-points) on 16 vCPUs (Intel Xeon).", "Together these used 58 vCPU-minutes."]}}